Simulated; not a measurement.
{"formula": "C10H18O3", "space_group": "P-1", "property": "electric field gradients and quadrupole couplings", "method": {"name": "r²SCAN+rVV10", "program": "dft", "known_error": "In our tests on 74 crystals, 83 quadrupole couplings of various elements lay typically 10% from the measured ones, and within 25% four times in five, though small ones can be far off."}, "notes": ["The gradients are for atoms at rest. Vzz is the tensor's principal value of largest size. A coupling is the size of eQVzz/h, for the isotope's tabulated quadrupole moment Q (Stone, IAEA, INDC(NDS)-0833, 2021). A site's number counts its element's sites in the structure's order.", "Our tests had no ²H. Where water or a CH₃, NH₃ or NH₄ group turns, a measured coupling is an average, and can be far smaller.", "The remaining notes are on the crystal's structure and ground state.", "In a crystal of molecules, the gap in r²SCAN+rVV10 was typically 35 to 45% narrower than by G₀W₀ in our tests."], "caution": "Some of these results are doubtful; see the notes after them.", "values": {"sites": {"C1": {"Vzz_1e21_V_per_m2": 4.07, "asymmetry": 0.79}, "C2": {"Vzz_1e21_V_per_m2": 0.72, "asymmetry": 0.65}, "C3": {"Vzz_1e21_V_per_m2": 0.65, "asymmetry": 0.88}, "C4": {"Vzz_1e21_V_per_m2": 0.32, "asymmetry": 0.16}, "C5": {"Vzz_1e21_V_per_m2": 0.33, "asymmetry": 0.22}, "C6": {"Vzz_1e21_V_per_m2": -0.74, "asymmetry": 0.97}, "C7": {"Vzz_1e21_V_per_m2": 0.36, "asymmetry": 0.43}, "C8": {"Vzz_1e21_V_per_m2": 4.06, "asymmetry": 0.39}, "C9": {"Vzz_1e21_V_per_m2": 0.68, "asymmetry": 0.77}, "C10": {"Vzz_1e21_V_per_m2": -0.07, "asymmetry": 0.29}, "H1": {"Vzz_1e21_V_per_m2": 2.77, "asymmetry": 0.03, "isotope": "2H", "quadrupole_coupling_size_MHz": 0.191, "highest_NQR_line_MHz": 0.145}, "H2": {"Vzz_1e21_V_per_m2": 2.85, "asymmetry": 0.02, "isotope": "2H", "quadrupole_coupling_size_MHz": 0.197, "highest_NQR_line_MHz": 0.148}, "H3": {"Vzz_1e21_V_per_m2": 2.23, "asymmetry": 0.09, "isotope": "2H", "quadrupole_coupling_size_MHz": 0.154, "highest_NQR_line_MHz": 0.119}, "H4": {"Vzz_1e21_V_per_m2": 2.8, "asymmetry": 0.02, "isotope": "2H", "quadrupole_coupling_size_MHz": 0.194, "highest_NQR_line_MHz": 0.146}, "H5": {"Vzz_1e21_V_per_m2": 2.85, "asymmetry": 0.02, "isotope": "2H", "quadrupole_coupling_size_MHz": 0.197, "highest_NQR_line_MHz": 0.149}, "H6": {"Vzz_1e21_V_per_m2": 2.79, "asymmetry": 0.02, "isotope": "2H", "quadrupole_coupling_size_MHz": 0.193, "highest_NQR_line_MHz": 0.146}, "H7": {"Vzz_1e21_V_per_m2": 2.81, "asymmetry": 0.03, "isotope": "2H", "quadrupole_coupling_size_MHz": 0.194, "highest_NQR_line_MHz": 0.148}, "H8": {"Vzz_1e21_V_per_m2": 2.8, "asymmetry": 0.02, "isotope": "2H", "quadrupole_coupling_size_MHz": 0.193, "highest_NQR_line_MHz": 0.146}, "H9": {"Vzz_1e21_V_per_m2": 2.75, "asymmetry": 0.03, "isotope": "2H", "quadrupole_coupling_size_MHz": 0.19, "highest_NQR_line_MHz": 0.144}, "H10": {"Vzz_1e21_V_per_m2": 2.68, "asymmetry": 0.03, "isotope": "2H", "quadrupole_coupling_size_MHz": 0.185, "highest_NQR_line_MHz": 0.14}, "H11": {"Vzz_1e21_V_per_m2": 2.8, "asymmetry": 0.02, "isotope": "2H", "quadrupole_coupling_size_MHz": 0.193, "highest_NQR_line_MHz": 0.146}, "H12": {"Vzz_1e21_V_per_m2": 2.79, "asymmetry": 0.02, "isotope": "2H", "quadrupole_coupling_size_MHz": 0.193, "highest_NQR_line_MHz": 0.146}, "H13": {"Vzz_1e21_V_per_m2": 2.79, "asymmetry": 0.02, "isotope": "2H", "quadrupole_coupling_size_MHz": 0.193, "highest_NQR_line_MHz": 0.146}, "H14": {"Vzz_1e21_V_per_m2": 2.79, "asymmetry": 0.03, "isotope": "2H", "quadrupole_coupling_size_MHz": 0.193, "highest_NQR_line_MHz": 0.146}, "H15": {"Vzz_1e21_V_per_m2": 3.38, "asymmetry": 0.17, "isotope": "2H", "quadrupole_coupling_size_MHz": 0.234, "highest_NQR_line_MHz": 0.185}, "H16": {"Vzz_1e21_V_per_m2": 2.78, "asymmetry": 0.03, "isotope": "2H", "quadrupole_coupling_size_MHz": 0.192, "highest_NQR_line_MHz": 0.145}, "H17": {"Vzz_1e21_V_per_m2": 2.64, "asymmetry": 0.06, "isotope": "2H", "quadrupole_coupling_size_MHz": 0.183, "highest_NQR_line_MHz": 0.14}, "H18": {"Vzz_1e21_V_per_m2": 2.68, "asymmetry": 0.01, "isotope": "2H", "quadrupole_coupling_size_MHz": 0.185, "highest_NQR_line_MHz": 0.139}, "O1": {"Vzz_1e21_V_per_m2": 12.4, "asymmetry": 0.2, "Vzz_axis": "at 44° to the line to its nearest atom, an H", "isotope": "17O", "quadrupole_coupling_size_MHz": 7.67, "highest_NQR_line_MHz": 2.28}, "O2": {"Vzz_1e21_V_per_m2": -14.9, "asymmetry": 0.17, "Vzz_axis": "at 89° to its shortest bond (to C)", "isotope": "17O", "quadrupole_coupling_size_MHz": 9.22, "highest_NQR_line_MHz": 2.75}, "O3": {"Vzz_1e21_V_per_m2": -15.7, "asymmetry": 0.86, "Vzz_axis": "at 86° to the line to its nearest atom, an H", "isotope": "17O", "quadrupole_coupling_size_MHz": 9.73, "highest_NQR_line_MHz": 2.63}}}, "structure": {"cell": {"a": 5.62, "b": 6.119, "c": 15.518, "alpha": 88.33, "beta": 92.39, "gamma": 63.1}, "sites": [["C", "2i", 0.011, 0.293, 0.4166], ["C", "2i", 0.1954, 0.5861, 0.7381], ["C", "2i", 0.2361, 0.6164, 0.643], ["C", "2i", 0.2398, 0.8667, 0.0974], ["C", "2i", 0.2814, 0.4143, 0.9201], ["C", "2i", 0.3529, 0.7104, 0.2972], ["C", "2i", 0.4092, 0.0523, 0.8284], ["C", "2i", 0.4555, 0.3635, 0.6224], ["C", "2i", 0.4777, 0.4207, 0.7793], ["C", "2i", 0.4813, 0.2536, 0.8566], ["H", "2i", 0.0647, 0.4985, 0.7438], ["H", "2i", 0.0997, 0.7614, 0.7682], ["H", "2i", 0.1241, 0.2369, 0.5381], ["H", "2i", 0.0753, 0.4922, 0.8929], ["H", "2i", 0.0895, 0.9866, 0.1395], ["H", "2i", 0.1802, 0.7288, 0.0762], ["H", "2i", 0.2155, 0.1274, 0.7923], ["H", "2i", 0.2346, 0.9787, 0.0404], ["H", "2i", 0.2017, 0.6487, 0.3083], ["H", "2i", 0.3223, 0.7437, 0.6336], ["H", "2i", 0.2947, 0.3075, 0.9795], ["H", "2i", 0.3222, 0.5665, 0.9376], ["H", "2i", 0.2492, 0.9097, 0.2871], ["H", "2i", 0.3994, 0.9469, 0.8852], ["H", "2i", 0.4832, 0.0347, 0.6099], ["H", "2i", 0.4416, 0.0757, 0.2123], ["H", "2i", 0.4492, 0.6318, 0.4369], ["H", "2i", 0.5577, 0.5401, 0.8056], ["O", "2i", 0.0379, 0.7265, 0.5022], ["O", "2i", 0.2332, 0.2451, 0.3923], ["O", "2i", 0.3354, 0.1995, 0.6142]], "relaxed_in": "r²SCAN+rVV10", "starting_structure": "a measured one from the Crystallography Open Database"}, "ground_state": {"method": "r²SCAN+rVV10", "program": "dft", "energy_above_hull_meV_per_atom": 88, "magnetic_order": "none"}, "notes_on_the_results": {"notes": ["By Löwdin's projections, O1's p orbital along the axis of Vzz holds 1.36 electrons, and the two across it 1.73 each on average; O2's p orbital along the axis of Vzz holds 1.84 electrons, and the two across it 1.48 each on average; O3's p orbital along the axis of Vzz holds 1.90 electrons, and the two across it 1.50 each on average. These counts move charge from anions to cations, so they compare only between sites with like neighbours, and to about 0.03 electron. In our tests such counts followed large changes of a gradient, but not always those of about 10%.", "Where the asymmetry is near 1, Vzz's sign and axis say little.", "The remaining notes are on the crystal's structure and ground state.", "Its volume ends 8% smaller than in the measured structure from which it began. The calculation leaves out thermal and zero-point expansion."]}, "run_times": {"this_property": ["r²SCAN+rVV10 single point with electric field gradients (62 atoms, 96 k-points): 26 s on 16 vCPUs (AMD EPYC).", "r²SCAN+rVV10 single point (62 atoms, 96 k-points): 36 s on 16 vCPUs (Intel Xeon).", "Together these used 17 vCPU-minutes."]}}